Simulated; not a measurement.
{"formula": "La2ScPd3Ge4", "space_group": "P-4m2", "property": "plasma frequency and Fermi velocity", "method": {"name": "r²SCAN", "program": "The DFT code and BoltzTraP2 26.3.1", "known_error": "In our tests on 28 metals, its plasma frequencies missed the measured ones by 13% in the median and were mostly too high, most of all in the magnets Fe and FeSn, at 1.7 and 2.6 times the measured."}, "notes": ["BoltzTraP2 interpolated the bands from 252 irreducible k-points. The sums over the Fermi surface are at 300 K, without spin–orbit coupling. The plasma frequency is Drude's, unscreened. All electrons are taken to have one mean free path λ, which isn't calculated. Correlations that make electrons heavier are left out."], "values": {"plasma_frequency_eV": 3.42, "rms_fermi_velocity_1e5_m_per_s": 4.83, "resistivity_times_mean_free_path_1e-16_ohm_m2": 21.6, "lowest_plasma_frequency_eV": 1.63, "highest_plasma_frequency_eV": 4.02, "resistivity_times_mean_free_path_along_best_axis_1e-16_ohm_m2": 15.9, "resistivity_times_mean_free_path_along_worst_axis_1e-16_ohm_m2": 74.0}, "structure": {"cell": {"a": 4.308, "c": 11.009}, "sites": [["La", "2g", 0, 0.5, 0.2648], ["Sc", "1a", 0, 0, 0], ["Pd", "1b", 0.5, 0.5, 0], ["Pd", "2g", 0, 0.5, 0.6202], ["Ge", "1c", 0.5, 0.5, 0.5], ["Ge", "1d", 0, 0, 0.5], ["Ge", "2g", 0, 0.5, 0.8497]], "relaxed_in": "r²SCAN", "starting_structure": "a calculated one from the Alexandria database"}, "ground_state": {"method": "r²SCAN", "program": "dft", "energy_above_hull_meV_per_atom": 55, "magnetic_order": "none"}, "notes_on_the_results": {"notes": ["The plasma frequency is 4.02 eV in the ab plane and 1.63 along c, with a root mean square of 3.42. On their own k-mesh, these sums have 0.39 states per eV and atom at the Fermi level.", "The resistivity times λ is 15.9 × 10⁻¹⁶ Ω m² in the ab plane and 74.0 along c, with a harmonic mean of 21.6."]}, "run_times": {"this_property": ["r²SCAN single point with band energies (10 atoms, 256 k-points, bands at 50 k-points): 27 s on 4 vCPUs (AMD EPYC).", "r²SCAN single point with band energies, 4 runs (10 atoms, 256 k-points): from 14 s (bands at 105 k-points) to 38 s (bands at 320 k-points) on 16 vCPUs (AMD EPYC), summing to 1.9 min.", "BoltzTraP2, band interpolation and Boltzmann transport, 3 runs (10 atoms, 6 bands): from 4 s (50 irreducible k-points) to 4 s (252 irreducible k-points) on 4 vCPUs (AMD EPYC), summing to 12 s.", "Together these used 32 vCPU-minutes."]}}